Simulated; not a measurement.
{"formula": "Tl2Ba2CaCu2O8", "space_group": "I4/mmm", "property": "sound speeds, the Debye temperature, and rough estimates of the thermal conductivity", "method": {"name": "Christoffel's equation for sound, starting from the crystal as relaxed in LDA", "program": "dft", "run_in": "LDA", "by_quantity": ["Debye temperature, longitudinal speed of sound, transverse speed of sound: LDA, from the elastic constants"], "in_general": "The elastic constants, from strained cells in the ground state's own method, give the speeds and the Debye temperature. Cahill's model gives the conductivity of a glass, and Slack's formula a rough one for the crystal, with no scattering calculated and the anharmonicity guessed from Poisson's ratio. In our test on 51 measured crystals, with r²SCAN's elastic constants, Slack's was typically off by a factor of 2.6, either way. The ground state's own program gives the stresses. Our own scripts fit the elastic constants to them, and apply the published formulas."}, "values": {"longitudinal_sound_speed_of_a_polycrystal_in_km/s": 4.8, "shear_sound_speed_of_a_polycrystal_in_km/s": 2.61, "Debye_mean_of_the_sound_speeds_in_km/s": 2.9, "highest_sound_speed_in_any_direction_in_km/s": 5.2, "lowest_sound_speed_in_any_direction_in_km/s": 2.41, "acoustic_impedance_of_a_polycrystal_in_MRayl": 37.4, "Debye_temperature_from_the_elastic_constants_in_K": 359, "least_lattice_thermal_conductivity_at_300_K_by_Cahill's_model_in_W/(m_K)": 0.88, "lattice_thermal_conductivity_at_300_K_by_Slack's_formula_in_W/(m_K)": null}, "structure": {"cell": {"a": 3.763, "c": 29.444}, "sites": [["Tl", "4e", 0, 0, 0.2884], ["Ba", "4e", 0, 0, 0.1173], ["Ca", "2a", 0, 0, 0], ["Cu", "4e", 0, 0, 0.4499], ["O", "4e", 0, 0, 0.2187], ["O", "4e", 0, 0, 0.3563], ["O", "8g", 0, 0.5, 0.0518]], "relaxed_in": "LDA", "starting_structure": "a calculated one from the Materials Project"}, "notes_on_the_results": {"notes": ["Sound, from the elastic constants by the DFT code's LDA: in a polycrystal 4.80 km/s lengthwise and 2.61 in shear, from a bulk modulus of 109 GPa, a shear modulus of 53.3 GPa and a density of 7.80 g/cm³. Its acoustic impedance is 37.4 MRayl.", "The three waves' speeds in km/s are 5.10, 2.95 and 2.41 along a; 4.39, 2.41 and 2.41 along c. Over all directions they range from 2.41 to 5.20.", "Debye temperature: 359 K, from a mean speed of 2.90 km/s, which is over the single crystal's directions and weights the slowest waves most.", "Cahill's model gives 0.88 W/(m K) at 300 K for the conductivity that its lattice would have as a glass, which is roughly the least that it could have.", "In LDA it is a metal, whose electrons carry and scatter heat, so Slack's estimate is left out."]}, "run_times": {"this_calculation": ["LDA relaxation in a fixed cell for the elastic constants, 4 runs (15 atoms, 18×18×18 k-mesh): from 6.8 min (9 steps) to 23 min (8 steps) on 16 vCPUs, summing to 52 min."]}}